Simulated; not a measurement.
{"series": "Water molecules in amorphous In–Ga–Zn oxide (In:Ga:Zn = 4:1:1)", "what_changes": "the site", "about": "These values are gathered from the members' own records, and the series may have further members that aren't given here. A pair of members is compared in the methods that have both. The methods disagree on it if two put it in opposite orders, each by more than any stated margin, and it's otherwise too close to tell if one is within that margin. Signs are counted likewise. A percentage is null where the mean size is within the margin. Agreement between methods doesn't show that they're right.", "quantities": [{"quantity": "the formation energy at charge 0, as two hydroxyls, in eV", "methods_and_checks": ["Plane-wave PAW DFT in our DFT code, in periodic amorphous cells of about 72 metal atoms that a learned potential quenched and r²SCAN relaxed. r²SCAN found the structures, and the hybrids are single points there. DD-PBE0 has 1/ε∞ of exact exchange, and HISS is a double range-separated hybrid. Each site is an O that was chosen beside its cell's widest void. \"HSE06, relaxed\" is no single point, but has each structure converged again in HSE06. At each charge DFT relaxed starting structures about the site. Where a first round of those gave a form of the wanted sort, with an even number of electrons, a learned potential proposed more. The lowest form of that sort was taken, which needn't be the lowest in the cell. Where hops were searched, it then settled, step by step, into any lower minimum that it reaches with its charge kept, either over less than 0.2 eV or, if that minimum is no hop away, by a way no higher than its lowest hop. The film wasn't annealed about it. Only the neutral molecule was searched, whole or split into two hydroxyls. For those, each H in turn was also tried on every O within 6 Å of the chosen one, so they needn't be neighbours. The first starts lay within about 3.5 Å of the chosen O, and were followed wherever they relaxed to. No dispersion correction was added, which would lower a molecule's energy in the film. Its turning and rattling are treated as harmonic vibrations, which is crude in a wide void. A formation energy counts from the free molecule at rest. A site that has no such form, as one that traps nothing, has no value. At 30 sites of ten such defects in three compositions, r²SCAN's search was repeated with up to twice the starts and other random shakes. Of their 55 forms, 51 kept their energy within 0.05 eV. The other four differed by 0.3 to 0.5 eV (20 to 35% of r²SCAN's mean gap), two each way, so a search can miss a lower form. In cells four times as large, relaxed again in r²SCAN at the lower cutoff and with no new search, 55 formation energies moved by 0.13 eV, and 39 levels by 0.12 (root mean squares; both about 9% of that gap). Those of charged added O, of two holes and of two trapped electrons moved by up to 0.5. At the same structures, 16 r²SCAN levels differed in VASP by 0.04 eV, and 47 formation energies by 0.08 (root mean squares; 3 and 6% of that gap). No energy or level of this defect in an amorphous film was compared with a measurement, so those and their trends with composition are unchecked. In crystals, the enthalpies of making Zn(OH)₂, GaOOH and In(OH)₃ from their metals' oxides and water vapour were compared with measured ones, at 298 K and with r²SCAN's harmonic modes. HSE06's were 20% off (0.14 eV for each H₂O; a root mean square), within our bar of 0.2 eV, DD-PBE0's 19%, HISS's 18% and r²SCAN's 6%. HSE06's changes between metals were off by 97% of the measured changes (0.2 eV), which misses our bar of 50%, mostly as it binds GaOOH's water too weakly. The other hybrids' were about as far off, and r²SCAN's by 25%."], "members": [{"member": "cell 1, site 143", "r²SCAN": -1.5, "HSE06": -1.33, "DD-PBE0": -1.38, "HISS": -1.88, "HSE06, relaxed": -1.29}, {"member": "cell 2, site 165", "r²SCAN": -1.03, "HSE06": -0.79, "DD-PBE0": -0.83, "HISS": -1.16, "HSE06, relaxed": -0.78}, {"member": "cell 3, site 86", "r²SCAN": -1.04, "HSE06": -0.75, "DD-PBE0": -0.77, "HISS": -0.96, "HSE06, relaxed": -0.73}, {"member": "cell 4, site 170", "r²SCAN": -1.3, "HSE06": -1.14, "DD-PBE0": -1.18, "HISS": -1.55, "HSE06, relaxed": -1.15}, {"member": "cell 5, site 124", "r²SCAN": -1.65, "HSE06": -1.16, "DD-PBE0": -1.17, "HISS": -1.1}, {"member": "cell 6, site 121", "r²SCAN": -2.03, "HSE06": -1.93, "DD-PBE0": -1.96, "HISS": -2.32, "HSE06, relaxed": -1.89}, {"member": "cell 7, site 91", "r²SCAN": -1.49, "HSE06": -0.99, "DD-PBE0": -0.99, "HISS": -0.84, "HSE06, relaxed": -0.97}], "agreement": {"margin": 0.05, "all methods": {"on_each_member's_sign": {"agree": 7, "disagree": 0}, "on_each_pair's_order": {"agree": 13, "disagree": 6, "too_close_to_tell": 2}}, "HSE06 against r²SCAN": {"on_each_member's_sign": {"agree": 7, "disagree": 0}, "on_each_pair's_order": {"agree": 16, "disagree": 2, "too_close_to_tell": 3}, "mean_difference": 0.279, "mean_absolute_difference_as_percent_of_the_mean_size": 19.4, "mean_absolute_difference_in_changes_between_members_as_percent_of_their_mean_size": 44.8}, "DD-PBE0 against r²SCAN": {"on_each_member's_sign": {"agree": 7, "disagree": 0}, "on_each_pair's_order": {"agree": 16, "disagree": 2, "too_close_to_tell": 3}, "mean_difference": 0.251, "mean_absolute_difference_as_percent_of_the_mean_size": 17.5, "mean_absolute_difference_in_changes_between_members_as_percent_of_their_mean_size": 48.9}, "HISS against r²SCAN": {"on_each_member's_sign": {"agree": 7, "disagree": 0}, "on_each_pair's_order": {"agree": 13, "disagree": 6, "too_close_to_tell": 2}, "mean_difference": 0.0329, "mean_absolute_difference_as_percent_of_the_mean_size": 23.2, "mean_absolute_difference_in_changes_between_members_as_percent_of_their_mean_size": 115.4}, "HSE06, relaxed against r²SCAN": {"on_each_member's_sign": {"agree": 6, "disagree": 0}, "on_each_pair's_order": {"agree": 12, "disagree": 1, "too_close_to_tell": 2}, "mean_difference": 0.263, "mean_absolute_difference_as_percent_of_the_mean_size": 18.8, "mean_absolute_difference_in_changes_between_members_as_percent_of_their_mean_size": 36.8}}}, {"quantity": "the formation energy at charge 0, as a whole molecule, in eV", "methods_and_checks": ["Plane-wave PAW DFT in our DFT code, in periodic amorphous cells of about 72 metal atoms that a learned potential quenched and r²SCAN relaxed. r²SCAN found the structures, and the hybrids are single points there. DD-PBE0 has 1/ε∞ of exact exchange, and HISS is a double range-separated hybrid. Each site is an O that was chosen beside its cell's widest void. \"HSE06, relaxed\" is no single point, but has each structure converged again in HSE06. At each charge DFT relaxed starting structures about the site. Where a first round of those gave a form of the wanted sort, with an even number of electrons, a learned potential proposed more. The lowest form of that sort was taken, which needn't be the lowest in the cell. Where hops were searched, it then settled, step by step, into any lower minimum that it reaches with its charge kept, either over less than 0.2 eV or, if that minimum is no hop away, by a way no higher than its lowest hop. The film wasn't annealed about it. Only the neutral molecule was searched, whole or split into two hydroxyls. For those, each H in turn was also tried on every O within 6 Å of the chosen one, so they needn't be neighbours. The first starts lay within about 3.5 Å of the chosen O, and were followed wherever they relaxed to. No dispersion correction was added, which would lower a molecule's energy in the film. Its turning and rattling are treated as harmonic vibrations, which is crude in a wide void. A formation energy counts from the free molecule at rest. A site that has no such form, as one that traps nothing, has no value. At 30 sites of ten such defects in three compositions, r²SCAN's search was repeated with up to twice the starts and other random shakes. Of their 55 forms, 51 kept their energy within 0.05 eV. The other four differed by 0.3 to 0.5 eV (20 to 35% of r²SCAN's mean gap), two each way, so a search can miss a lower form. In cells four times as large, relaxed again in r²SCAN at the lower cutoff and with no new search, 55 formation energies moved by 0.13 eV, and 39 levels by 0.12 (root mean squares; both about 9% of that gap). Those of charged added O, of two holes and of two trapped electrons moved by up to 0.5. At the same structures, 16 r²SCAN levels differed in VASP by 0.04 eV, and 47 formation energies by 0.08 (root mean squares; 3 and 6% of that gap). No energy or level of this defect in an amorphous film was compared with a measurement, so those and their trends with composition are unchecked. In crystals, the enthalpies of making Zn(OH)₂, GaOOH and In(OH)₃ from their metals' oxides and water vapour were compared with measured ones, at 298 K and with r²SCAN's harmonic modes. HSE06's were 20% off (0.14 eV for each H₂O; a root mean square), within our bar of 0.2 eV, DD-PBE0's 19%, HISS's 18% and r²SCAN's 6%. HSE06's changes between metals were off by 97% of the measured changes (0.2 eV), which misses our bar of 50%, mostly as it binds GaOOH's water too weakly. The other hybrids' were about as far off, and r²SCAN's by 25%."], "members": [{"member": "cell 1, site 143", "r²SCAN": -0.56, "HSE06": -0.23, "DD-PBE0": -0.26, "HISS": -0.44}, {"member": "cell 2, site 165", "r²SCAN": -0.62, "HSE06": -0.35, "DD-PBE0": -0.37, "HISS": -0.47, "HSE06, relaxed": -0.35}, {"member": "cell 3, site 86", "r²SCAN": -0.56, "HSE06": -0.16, "DD-PBE0": -0.18, "HISS": -0.2, "HSE06, relaxed": -0.17}, {"member": "cell 4, site 170", "r²SCAN": -0.85, "HSE06": -0.49, "DD-PBE0": -0.52, "HISS": -0.65, "HSE06, relaxed": -0.5}, {"member": "cell 5, site 124", "r²SCAN": -1.25, "HSE06": -0.92, "DD-PBE0": -0.94, "HISS": -1.01, "HSE06, relaxed": -0.92}, {"member": "cell 6, site 121", "r²SCAN": -0.94, "HSE06": -0.69, "DD-PBE0": -0.72, "HISS": -0.89, "HSE06, relaxed": -0.67}, {"member": "cell 7, site 91", "r²SCAN": -0.59, "HSE06": -0.27, "DD-PBE0": -0.29, "HISS": -0.4, "HSE06, relaxed": -0.27}], "agreement": {"margin": 0.05, "all methods": {"on_each_member's_sign": {"agree": 7, "disagree": 0}, "on_each_pair's_order": {"agree": 16, "disagree": 0, "too_close_to_tell": 5}}, "HSE06 against r²SCAN": {"on_each_member's_sign": {"agree": 7, "disagree": 0}, "on_each_pair's_order": {"agree": 17, "disagree": 0, "too_close_to_tell": 4}, "mean_difference": 0.323, "mean_absolute_difference_as_percent_of_the_mean_size": 42.1, "mean_absolute_difference_in_changes_between_members_as_percent_of_their_mean_size": 20.7}, "DD-PBE0 against r²SCAN": {"on_each_member's_sign": {"agree": 7, "disagree": 0}, "on_each_pair's_order": {"agree": 17, "disagree": 0, "too_close_to_tell": 4}, "mean_difference": 0.299, "mean_absolute_difference_as_percent_of_the_mean_size": 38.9, "mean_absolute_difference_in_changes_between_members_as_percent_of_their_mean_size": 21.0}, "HISS against r²SCAN": {"on_each_member's_sign": {"agree": 7, "disagree": 0}, "on_each_pair's_order": {"agree": 16, "disagree": 0, "too_close_to_tell": 5}, "mean_difference": 0.187, "mean_absolute_difference_as_percent_of_the_mean_size": 24.4, "mean_absolute_difference_in_changes_between_members_as_percent_of_their_mean_size": 39.5}, "HSE06, relaxed against r²SCAN": {"on_each_member's_sign": {"agree": 6, "disagree": 0}, "on_each_pair's_order": {"agree": 13, "disagree": 0, "too_close_to_tell": 2}, "mean_difference": 0.322, "mean_absolute_difference_as_percent_of_the_mean_size": 40.1, "mean_absolute_difference_in_changes_between_members_as_percent_of_their_mean_size": 18.0}}}, {"quantity": "the energy of the lowest two hydroxyls over the lowest whole molecule's, in eV", "methods_and_checks": ["Plane-wave PAW DFT in our DFT code, in periodic amorphous cells of about 72 metal atoms that a learned potential quenched and r²SCAN relaxed. r²SCAN found the structures, and the hybrids are single points there. DD-PBE0 has 1/ε∞ of exact exchange, and HISS is a double range-separated hybrid. Each site is an O that was chosen beside its cell's widest void. \"HSE06, relaxed\" is no single point, but has each structure converged again in HSE06. At each charge DFT relaxed starting structures about the site. Where a first round of those gave a form of the wanted sort, with an even number of electrons, a learned potential proposed more. The lowest form of that sort was taken, which needn't be the lowest in the cell. Where hops were searched, it then settled, step by step, into any lower minimum that it reaches with its charge kept, either over less than 0.2 eV or, if that minimum is no hop away, by a way no higher than its lowest hop. The film wasn't annealed about it. Only the neutral molecule was searched, whole or split into two hydroxyls. For those, each H in turn was also tried on every O within 6 Å of the chosen one, so they needn't be neighbours. The first starts lay within about 3.5 Å of the chosen O, and were followed wherever they relaxed to. No dispersion correction was added, which would lower a molecule's energy in the film. Its turning and rattling are treated as harmonic vibrations, which is crude in a wide void. A formation energy counts from the free molecule at rest. A site that has no such form, as one that traps nothing, has no value. At 30 sites of ten such defects in three compositions, r²SCAN's search was repeated with up to twice the starts and other random shakes. Of their 55 forms, 51 kept their energy within 0.05 eV. The other four differed by 0.3 to 0.5 eV (20 to 35% of r²SCAN's mean gap), two each way, so a search can miss a lower form. In cells four times as large, relaxed again in r²SCAN at the lower cutoff and with no new search, 55 formation energies moved by 0.13 eV, and 39 levels by 0.12 (root mean squares; both about 9% of that gap). Those of charged added O, of two holes and of two trapped electrons moved by up to 0.5. At the same structures, 16 r²SCAN levels differed in VASP by 0.04 eV, and 47 formation energies by 0.08 (root mean squares; 3 and 6% of that gap). No energy or level of this defect in an amorphous film was compared with a measurement, so those and their trends with composition are unchecked. In crystals, the enthalpies of making Zn(OH)₂, GaOOH and In(OH)₃ from their metals' oxides and water vapour were compared with measured ones, at 298 K and with r²SCAN's harmonic modes. HSE06's were 20% off (0.14 eV for each H₂O; a root mean square), within our bar of 0.2 eV, DD-PBE0's 19%, HISS's 18% and r²SCAN's 6%. HSE06's changes between metals were off by 97% of the measured changes (0.2 eV), which misses our bar of 50%, mostly as it binds GaOOH's water too weakly. The other hybrids' were about as far off, and r²SCAN's by 25%."], "members": [{"member": "cell 1, site 143", "r²SCAN": -0.94, "HSE06": -1.1, "DD-PBE0": -1.12, "HISS": -1.45}, {"member": "cell 2, site 165", "r²SCAN": -0.41, "HSE06": -0.44, "DD-PBE0": -0.46, "HISS": -0.68, "HSE06, relaxed": -0.43}, {"member": "cell 3, site 86", "r²SCAN": -0.48, "HSE06": -0.58, "DD-PBE0": -0.59, "HISS": -0.77, "HSE06, relaxed": -0.56}, {"member": "cell 4, site 170", "r²SCAN": -0.46, "HSE06": -0.65, "DD-PBE0": -0.66, "HISS": -0.9, "HSE06, relaxed": -0.65}, {"member": "cell 5, site 124", "r²SCAN": -0.4, "HSE06": -0.24, "DD-PBE0": -0.24, "HISS": -0.09}, {"member": "cell 6, site 121", "r²SCAN": -1.1, "HSE06": -1.24, "DD-PBE0": -1.25, "HISS": -1.43, "HSE06, relaxed": -1.23}, {"member": "cell 7, site 91", "r²SCAN": -0.91, "HSE06": -0.72, "DD-PBE0": -0.7, "HISS": -0.44, "HSE06, relaxed": -0.7}], "agreement": {"margin": 0.05, "all methods": {"on_each_member's_sign": {"agree": 7, "disagree": 0}, "on_each_pair's_order": {"agree": 13, "disagree": 3, "too_close_to_tell": 5}}, "HSE06 against r²SCAN": {"on_each_member's_sign": {"agree": 7, "disagree": 0}, "on_each_pair's_order": {"agree": 17, "disagree": 0, "too_close_to_tell": 4}, "mean_difference": -0.0386, "mean_absolute_difference_as_percent_of_the_mean_size": 20.6, "mean_absolute_difference_in_changes_between_members_as_percent_of_their_mean_size": 52.4}, "DD-PBE0 against r²SCAN": {"on_each_member's_sign": {"agree": 7, "disagree": 0}, "on_each_pair's_order": {"agree": 16, "disagree": 0, "too_close_to_tell": 5}, "mean_difference": -0.0457, "mean_absolute_difference_as_percent_of_the_mean_size": 22.6, "mean_absolute_difference_in_changes_between_members_as_percent_of_their_mean_size": 55.7}, "HISS against r²SCAN": {"on_each_member's_sign": {"agree": 7, "disagree": 0}, "on_each_pair's_order": {"agree": 13, "disagree": 3, "too_close_to_tell": 5}, "mean_difference": -0.151, "mean_absolute_difference_as_percent_of_the_mean_size": 55.7, "mean_absolute_difference_in_changes_between_members_as_percent_of_their_mean_size": 124.7}, "HSE06, relaxed against r²SCAN": {"on_each_member's_sign": {"agree": 5, "disagree": 0}, "on_each_pair's_order": {"agree": 7, "disagree": 0, "too_close_to_tell": 3}, "mean_difference": -0.042, "mean_absolute_difference_as_percent_of_the_mean_size": 18.8, "mean_absolute_difference_in_changes_between_members_as_percent_of_their_mean_size": 49.7}}}]}